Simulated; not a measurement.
{"formula": "C18H2BrClF10", "space_group": "P-1", "property": "relaxed structure and formation energy", "method": {"name": "r²SCAN+rVV10", "program": "dft", "known_error": "On molecular and organic crystals with hydrogen in our tests, none with a Hubbard U, it put 14 formation energies 0.1 eV per atom below their measured enthalpies, and made volumes 5% too small, on average. Its competing phases and elements may have used any of our builds. Put on one zero, their energies agreed within 0.13 meV per atom in nine of ten, but about one magnetic run in fifty ended in another state."}, "notes": ["The hull is built from a list of measured and predicted phases of these elements, in the same method. Most of those were relaxed by a learned potential and then loosely by DFT, which in a few left the potential's cell as it was.", "The cohesive energy is relative to free atoms, and not to free molecules.", "An organic compound can lie far above the hull and still keep, since its bonds change only over high barriers.", "The groups are judged by their atoms' distances, and leave out bonds to metals.", "A label such as C1 counts that element's sites, in the structure's order.", "Our list of phases has no other structure of this formula, so none was compared.", "In a crystal of molecules, the gap in r²SCAN+rVV10 was typically 35 to 45% narrower than by G₀W₀ in our tests."], "values": {"formation_energy_eV_per_atom": -0.552, "energy_above_hull_meV_per_atom": 308, "cohesive_energy_eV_per_atom": 5.4, "band_gap_eV": 3.7, "gap_is_direct": false, "least_direct_gap_eV": 3.74, "density_g_per_cm3": 2.14, "volume_Å3_per_atom": 12.69, "magnetic_order": "none", "covalent_groups_of_non_metals_per_formula_unit": {"C18H2BrClF10": 1}, "dimensions_of_bonding": 0, "is_polar": false, "nearest_neighbours_Å": {"C–H": 1.08, "C–F": 1.33, "C–C": 1.38, "C–Cl": 1.72, "C–Br": 1.89}, "neighbours": {"C1 and C9": "1 H at 1.08 Å and 2 C at 1.38 to 1.39 Å (C–C–C 119 to 120°)", "C2": "2 C at 1.40 Å (121° apart) and 1 Cl at 1.72 Å", "C3, C5, C8 and C10": "3 C at 1.39 to 1.48 Å", "C4": "2 C at 1.38 Å (122° apart) and 1 Br at 1.89 Å", "C6, C7, C11, C12, C13, C14, C15, C16, C17 and C18": "1 F at 1.33 to 1.34 Å and 2 C at 1.38 to 1.39 Å", "H1 and H2": "1 C at 1.08 Å", "Br": "1 C at 1.89 Å", "Cl": "1 C at 1.72 Å", "F1, F2, F3, F4, F5, F6, F7, F8, F9 and F10": "1 C at 1.33 to 1.34 Å"}, "lowest_mixture_of_other_formulas": [{"formula": "C", "share_of_atoms": 0.492}, {"formula": "CF4", "space_group": "C2/c", "share_of_atoms": 0.352, "formation_energy_eV_per_atom": -2.036, "structure_is_from": "the Materials Project"}, {"formula": "HCl", "space_group": "Cmc2_1", "share_of_atoms": 0.062, "formation_energy_eV_per_atom": -0.632, "structure_is_from": "the Materials Project"}, {"formula": "HF", "space_group": "Cmc2_1", "share_of_atoms": 0.062, "formation_energy_eV_per_atom": -1.678, "structure_is_from": "our own calculations"}, {"formula": "Br2", "share_of_atoms": 0.031}], "energy_above_that_mixture_meV_per_atom": 308}, "structure": {"cell": {"a": 7.217, "b": 9.154, "c": 12.706, "alpha": 102.23, "beta": 91.82, "gamma": 97.23}, "sites": [["C", "2i", 0.0142, 0.2264, 0.4521], ["C", "2i", 0.0167, 0.8724, 0.7396], ["C", "2i", 0.0766, 0.2293, 0.3499], ["C", "2i", 0.1403, 0.874, 0.5367], ["C", "2i", 0.1716, 0.9745, 0.7277], ["C", "2i", 0.1929, 0.205, 0.8779], ["C", "2i", 0.224, 0.4498, 0.2798], ["C", "2i", 0.2391, 0.3387, 0.3383], ["C", "2i", 0.2342, 0.974, 0.625], ["C", "2i", 0.2707, 0.0815, 0.8224], ["C", "2i", 0.2865, 0.3049, 0.9667], ["C", "2i", 0.3771, 0.5508, 0.2671], ["C", "2i", 0.4141, 0.336, 0.3866], ["C", "2i", 0.4467, 0.0611, 0.8597], ["C", "2i", 0.4618, 0.2808, 1.0018], ["C", "2i", 0.4315, 0.5629, 0.6241], ["C", "2i", 0.4574, 0.8415, 0.0513], ["C", "2i", 0.4504, 0.4551, 0.684], ["H", "2i", 0.0842, 0.3049, 0.5221], ["H", "2i", 0.3551, 0.0517, 0.615], ["Br", "2i", 0.2245, 0.8704, 0.397], ["Cl", "2i", 0.0613, 0.1251, 0.1332], ["F", "2i", 0.025, 0.2304, 0.8455], ["F", "2i", 0.0588, 0.4625, 0.2356], ["F", "2i", 0.2101, 0.4225, 0.0184], ["F", "2i", 0.2653, 0.5679, 0.5769], ["F", "2i", 0.289, 0.8628, 0.017], ["F", "2i", 0.3027, 0.3576, 0.6946], ["F", "2i", 0.3611, 0.6525, 0.2078], ["F", "2i", 0.4374, 0.2344, 0.4456], ["F", "2i", 0.4462, 0.6239, 0.9135], ["F", "2i", 0.4739, 0.0573, 0.1899]], "relaxed_in": "r²SCAN+rVV10", "before_relaxation": {"source": "a measured one from the Crystallography Open Database", "space_group": "P-1", "cell": {"a": 7.256, "b": 9.611, "c": 13.019, "alpha": 101.97, "beta": 92.42, "gamma": 98.01}, "sites": [["C", "2i", 0.0057, 0.2249, 0.4432], ["C", "2i", 0.0186, 0.8756, 0.7415], ["C", "2i", 0.0695, 0.2273, 0.3447], ["C", "2i", 0.142, 0.8753, 0.5458], ["C", "2i", 0.168, 0.9774, 0.7303], ["C", "2i", 0.183, 0.2007, 0.8725], ["C", "2i", 0.2078, 0.445, 0.2794], ["C", "2i", 0.2285, 0.3377, 0.3331], ["C", "2i", 0.2299, 0.9761, 0.6307], ["C", "2i", 0.264, 0.0853, 0.8232], ["C", "2i", 0.2723, 0.2993, 0.9581], ["C", "2i", 0.3556, 0.5458, 0.2689], ["C", "2i", 0.4046, 0.3393, 0.3781], ["C", "2i", 0.4367, 0.0729, 0.8633], ["C", "2i", 0.4434, 0.2831, 0.9957], ["C", "2i", 0.4464, 0.5594, 0.6316], ["C", "2i", 0.4723, 0.8298, 0.0504], ["C", "2i", 0.4726, 0.4563, 0.6858], ["H", "2i", 0.0631, 0.2916, 0.5019], ["H", "2i", 0.3301, 0.0429, 0.6215], ["Br", "2i", 0.2256, 0.8747, 0.4098], ["Cl", "2i", 0.061, 0.1224, 0.1345], ["F", "2i", 0.0157, 0.2186, 0.8366], ["F", "2i", 0.0396, 0.4516, 0.236], ["F", "2i", 0.1905, 0.4095, 0.005], ["F", "2i", 0.2776, 0.5605, 0.5853], ["F", "2i", 0.3042, 0.8461, 0.0132], ["F", "2i", 0.3282, 0.3567, 0.6945], ["F", "2i", 0.3314, 0.646, 0.2132], ["F", "2i", 0.4346, 0.24, 0.4328], ["F", "2i", 0.4688, 0.6217, 0.9198], ["F", "2i", 0.479, 0.0376, 0.1817]]}}, "measured": ["Measured at an unlisted temperature: a = 7.256 Å, b = 9.611 Å, c = 13.019 Å, α = 101.97°, β = 92.42° and γ = 98.01° (Olaru et al., Organometallics, 2014; COD 4083600). The relaxed volume is 7.4% smaller. In the measured cell, the relaxed fractional coordinates put every atom but H within 0.24 Å of its measured place, and every H within 0.30 Å. A measured place of H is often rough, above all where it was found with X-rays, which hardly see H and put it too near the atom that it is bonded to."], "notes_on_the_results": {"notes": ["DFT reaches this structure both by itself and after a learned potential has taken the relaxation's first steps. No distortion of lower symmetry was looked for, except any that an order of spins or orbitals brings, so the crystal may be unstable against one.", "Its volume ends 7% smaller than in the measured structure from which it began. The calculation leaves out thermal and zero-point expansion.", "The strongest bonds, judged by their lengths, form separate C₁₈H₂BrClF₁₀ groups, and the shortest contact between those is H–F at 2.54 Å. Between atoms other than H it is F–F at 2.91 Å.", "The formation energy is relative to graphite, H₂ molecules, solid Br₂, Cl₂ molecules and F₂ molecules.", "No moments survive from a start with parallel spins.", "The band gap is indirect, from a point near k = (0.22, −0.1, 0.46) to the zone-boundary point k = (0, 0.5, −0.5). The least direct gap lies at the zone-boundary point k = (0, 0.5, −0.5). Here k is in the reciprocal axes of the conventional cell."]}, "run_times": {"relaxation_and_ground_state": ["The learned potential PET-MAD, first guess at the structure, which DFT may not use (64 atoms): 56 s on 4 vCPUs (AMD EPYC).", "r²SCAN+rVV10 single point, 2 runs (64 atoms, 12 k-points, spin-polarised): 22 to 36 s each on 16 vCPUs (Intel Xeon).", "r²SCAN+rVV10 relaxation, 4 runs (64 atoms): from 35 s (8 k-points, 8 steps) to 69 s (12 k-points, 13 steps) on 16 vCPUs (Intel Xeon), summing to 3.4 min.", "r²SCAN+rVV10 single point with band energies, 2 runs (64 atoms, 18 k-points): 68 s (bands at 60 k-points) and 1.7 min (bands at 84 k-points) on 16 vCPUs (Intel Xeon).", "Together these used 2.0 vCPU-hours."]}}